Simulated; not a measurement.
{"formula": "K2S5", "space_group": "P2_12_12_1", "property": "dielectric response", "method": {"name": "r²SCAN perturbation theory for the field, and r²SCAN+rVV10 finite displacements for the vibrations, at 0 K", "program": "dft", "known_error": "In our tests against measurements, in r²SCAN, electronic permittivities of main-group and closed-shell compounds were typically 4% too high (65 crystals), and static ones under 20 were 4% off (85, mostly measured at room temperature)."}, "notes": ["The indices and the reflectance, at normal incidence, hold well below the gap and above the vibrations, and the polarisability is by Clausius and Mossotti's relation. A single permittivity is a mean over directions, and the single index and the reflectance follow from the mean electronic permittivity. The principal indices are listed lowest first, and the birefringence is their spread.", "Tensors have x along a and y in the plane of a and b, and a Born tensor is that of the atom at its site's listed position, with a row for each direction of the field. An element's sites are numbered in the structure's order.", "The listed frequencies are harmonic, at Γ and transverse, with each degenerate set given once. Stability away from Γ wasn't calculated.", "The static permittivity is for a cell that keeps its shape, so it leaves out any part from a piezoelectric strain.", "The remaining notes are on the crystal's structure and ground state.", "The gap in r²SCAN+rVV10 is typically 20 to 30% too narrow, by our tests."], "caution": "The crystal's structure or ground state is in some doubt; see the notes after the results.", "structure": {"cell": {"a": 6.388, "b": 6.597, "c": 16.879}, "sites": [["K", "4a", 0.0832, 0.2466, 0.1611], ["K", "4a", 0.1148, 0.4155, 0.512], ["S", "4a", 0.0548, 0.7497, 0.159], ["S", "4a", 0.055, 0.6137, 0.801], ["S", "4a", 0.0744, 0.363, 0.8754], ["S", "4a", 0.087, 0.9175, 0.5216], ["S", "4a", 0.2462, 0.838, 0.8488]], "relaxed_in": "r²SCAN+rVV10", "starting_structure": "a calculated one from the Materials Project"}, "values": {"static_permittivity": 6.89, "electronic_permittivity": 4.21, "ionic_permittivity": 2.68, "refractive_index": 2.05, "principal_refractive_indices": [1.997, 2.028, 2.13], "birefringence": 0.133, "reflectance_below_the_gap": 0.119, "electronic_polarisability_Å3_per_formula_unit": 22.0, "static_permittivity_tensor": [[7.34, 0, 0], [0, 6.73, 0], [0, 0, 6.62]], "electronic_permittivity_tensor": [[4.54, 0, 0], [0, 3.99, 0], [0, 0, 4.11]], "born_charges_e": [{"site": "K1", "mean": 1.23, "tensor": [[1.17, -0.1, -0.01], [-0.14, 1.25, 0.15], [0.12, 0, 1.28]]}, {"site": "K2", "mean": 1.18, "tensor": [[1.21, -0.05, -0.06], [0.01, 1.15, -0.15], [-0.05, -0.04, 1.19]]}, {"site": "S1", "mean": -1.03, "tensor": [[-1.34, -0.15, 0.07], [0.52, -0.79, -0.05], [0.03, -0.03, -0.95]]}, {"site": "S2", "mean": 0.04, "tensor": [[-0.31, 0.37, 0.26], [0.45, 0.6, -0.19], [0.19, -0.14, -0.16]]}, {"site": "S3", "mean": -0.08, "tensor": [[-0.05, -0.48, -0.49], [0.11, -0.74, -0.14], [-0.62, 0.08, 0.56]]}, {"site": "S4", "mean": -1.14, "tensor": [[-1.13, -0.23, 0.36], [0.21, -0.73, -0.44], [0.36, 0.15, -1.57]]}, {"site": "S5", "mean": -0.21, "tensor": [[0.45, -0.26, -0.15], [0.08, -0.74, -0.2], [0.08, 0.21, -0.35]]}], "infrared_active_frequencies_cm-1": [34, 46, 50, 52, 60, 62, 62, 68, 69, 72, 77, 78, 82, 85, 88, 92, 95, 96, 99, 99, 103, 104, 116, 118, 121, 128, 129, 130, 135, 139, 140, 145, 145, 152, 152, 156, 156, 160, 168, 180, 182, 187, 259, 259, 262, 271, 278, 279, 382, 382, 384, 419, 420, 420, 480, 481, 483, 496, 501, 501], "permittivity_that_each_adds": [0.0, 0.0, 0.27, 0.07, 0.01, 0.13, 0.0, 0.07, 0.0, 0.0, 0.19, 0.01, 0.09, 0.18, 0.04, 0.01, 0.08, 0.0, 0.04, 0.0, 0.09, 0.01, 0.03, 0.0, 0.01, 0.06, 0.08, 0.25, 0.03, 0.06, 0.16, 0.0, 0.2, 0.0, 0.12, 0.01, 0.09, 0.07, 0.0, 0.01, 0.04, 0.0, 0.03, 0.0, 0.0, 0.0, 0.01, 0.01, 0.02, 0.0, 0.0, 0.0, 0.0, 0.0, 0.03, 0.01, 0.0, 0.03, 0.0, 0.0], "other_optical_frequencies_cm-1": [33, 37, 64, 74, 78, 85, 89, 97, 103, 118, 134, 137, 153, 157, 183, 254, 272, 384, 419, 481, 501], "highest_polar_longitudinal_frequency_cm-1": 502}, "ground_state": {"method": "r²SCAN+rVV10", "program": "dft", "energy_above_hull_meV_per_atom": 0, "magnetic_order": "none"}, "notes_on_the_results": {"notes": ["Of the 2.68 that the ions add to the mean permittivity, 0.27 comes from the vibration at 50 cm⁻¹ (kinetic energy 79% S and 21% K) and 0.25 from that at 130 cm⁻¹ (53% S and 47% K). The polar vibrations' mean frequency, weighted by what each adds and taken over inverse squares, is 88 cm⁻¹.", "The lowest optical vibration's kinetic energy is 64% S and 36% K, and the highest one's 100% S.", "The remaining notes are on the crystal's structure and ground state.", "Only estimates put some other structures of this formula higher, so one may still be lower. They rest partly on a stored DFT result in the DFT code's r²SCAN, shifted by a fit to the scale of the DFT code's r²SCAN+rVV10, and partly on a structure that a learned potential relaxed, and DFT didn't."]}, "run_times": {"this_property": ["r²SCAN+rVV10 finite-difference Γ-point phonons with their ground state (28 atoms, 24 k-points): 5.5 min on 16 vCPUs (AMD EPYC).", "r²SCAN DFPT permittivity and Born charges with their ground state (28 atoms, 24 k-points, further k-points of its own for the field's response): 4 s on one H100 GPU.", "Together these used 88 vCPU-minutes and 4 s of an H100."]}}